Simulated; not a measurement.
{"formula": "Y2Sc2Si2O", "space_group": "I4/mmm", "property": "electric field gradients and quadrupole couplings", "method": {"name": "r²SCAN", "program": "dft", "known_error": "In our tests on 74 crystals, none a known magnet or with a U, 83 quadrupole couplings lay typically 10% from the measured ones, but small ones can be far off, and in four salts with nearly degenerate d orbitals Fe's Mössbauer splittings were mostly 1.6 to 3 times too large."}, "notes": ["The gradients are for atoms at rest. Vzz is the tensor's principal value of largest size. A coupling is the size of eQVzz/h, for the isotope's tabulated quadrupole moment Q (Stone, IAEA, INDC(NDS)-0833, 2021).", "The gradients are those of the magnetic state, whose order, uneven filling of the orbitals or slight distortion can give a site a gradient or an asymmetry that the structure's symmetry forbids. Where it makes a site's atoms differ, the largest is given. An NQR line leaves out the hyperfine field of that order, which would split it.", "The remaining notes are on the crystal's structure and ground state.", "r²SCAN can give a metal moments that are too large, or that the real one lacks, and can choose the wrong order."], "caution": "Some of these results are doubtful; see the notes after them.", "structure": {"cell": {"a": 4.211, "c": 15.444}, "sites": [["Y", "4e", 0, 0, 0.1741], ["Sc", "4c", 0, 0.5, 0], ["Si", "4e", 0, 0, 0.3708], ["O", "2a", 0, 0, 0]], "relaxed_in": "r²SCAN", "starting_structure": "a guess, made by putting other elements into another crystal's structure, and relaxing or resizing it with learned potentials"}, "values": {"sites": {"Y": {"Vzz_1e21_V_per_m2": 1.03, "asymmetry": 0.0}, "Sc": {"Vzz_1e21_V_per_m2": -3.67, "asymmetry": 0.18, "Vzz_axis": "at right angles to c (towards a neighbouring O)", "isotope": "45Sc", "quadrupole_coupling_size_MHz": 19.5, "highest_NQR_line_MHz": 4.17}, "Si": {"Vzz_1e21_V_per_m2": -0.33, "asymmetry": 0.0}, "O": {"Vzz_1e21_V_per_m2": 3.09, "asymmetry": 0.0, "isotope": "17O", "quadrupole_coupling_size_MHz": 1.91, "highest_NQR_line_MHz": 0.574}}}, "ground_state": {"method": "r²SCAN", "program": "dft", "energy_above_hull_meV_per_atom": 0, "magnetic_order": "ferromagnetic"}, "notes_on_the_results": {"notes": ["At Y, Si and O, a coarser mesh of k-points may change the gradient by up to a quarter, or by 0.04 × 10²¹ V/m² where it is small."]}, "run_times": {"this_property": ["r²SCAN single point with electric field gradients, 2 runs (7 atoms, spin-polarised): 22 s (1,728 k-points) and 40 s (3,087 k-points) on 16 vCPUs (AMD EPYC)."]}}